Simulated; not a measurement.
{"formula": "Ba(BF4)F", "space_group": "Pmn2_1", "property": "refractive index and optical absorption", "method": {"name": "r²SCAN by independent particles, moved to HSE06's gap, without excitons, local fields, phonons or spin–orbit coupling", "program": "our DFT code", "known_error": "In our tests on 54 crystals with direct gaps over 1.2 eV, it missed the refractive index measured below the gap by 3% on average, while Abbe numbers were about a quarter too high, and absorption near the edge was often only half the measured."}, "notes": ["The onsets rest on HSE06's gap, which is too narrow in such halides, and leave out excitons, which lower a real edge and so take back part of that error. In our tests on five, that gap lay from 1.5 eV under the measured edge of absorption to 0.3 above it.", "The remaining notes are on the crystal's structure and ground state.", "The gap of a halide in r²SCAN is typically 25 to 35% too narrow, by our tests."], "structure": {"cell": {"a": 4.984, "b": 8.501, "c": 4.483}, "sites": [["Ba", "2a", 0, 0.1609, 0], ["B", "2a", 0, 0.6393, 0.095], ["F", "2a", 0, 0.4857, -0.0013], ["F", "2a", 0, 0.6511, 0.4054], ["F", "2a", 0, 0.9826, 0.4974], ["F", "4b", 0.2286, 0.7204, 0.9887]], "relaxed_in": "r²SCAN", "starting_structure": "a calculated one, made by putting other elements into a structure from the Materials Project or the Crystallography Open Database and relaxing it with the learned potential PET-OMat"}, "values": {"refractive_index_at_long_wavelengths": 1.46, "electronic_permittivity": 2.13, "refractive_index_at_589_nm": 1.46, "refractive_index_at_589_nm_by_polarisation": {"along a": 1.47, "along b": 1.46, "along c": 1.47}, "birefringence_at_long_wavelengths": 0.012, "birefringence_at_589_nm": 0.012, "abbe_number": 110, "onset_of_direct_absorption_at_1_per_μm_eV": 10.13, "onset_above_band_gap_eV": 0.12, "onset_of_direct_absorption_at_10_per_μm_eV": 10.6, "direct_absorption_at_589_nm_per_μm": 0, "efficiency_of_an_ideal_solar_cell_0.5_μm_thick_by_direct_absorption_percent": 0.0}, "ground_state": {"method": "r²SCAN", "program": "our DFT code", "energy_above_hull_meV_per_atom": 0, "magnetic_order": "none"}, "notes_on_the_results": {"notes": ["Every transition is moved up by 1.28 eV, which makes the least direct gap 10.04 eV, as in HSE06. The band gap in HSE06 is 10.01 eV, and without phonons nothing is absorbed between the two.", "The transition across r²SCAN's least direct gap, at Γ, is allowed: its Kane energy 2|p|²/m is 1.44 eV, as a mean over polarisations (4.3 along a, 0.00 along b and 0.00 along c). Another strong transition lies only 0.12 eV higher, and isn't counted.", "Some polarisation reaches 1 per μm at 10.05 eV, and at 10.19 eV all of them do, a spread of 0.14 eV. By axis, it is first reached at 10.05 eV along a, 10.19 eV along b and 10.16 eV along c.", "Up to 17 eV, the mean ε₂, smoothed, has peaks of 2.2 at 11.3 eV, 2.3 at 12.6 eV and 1.4 at 15.2 eV.", "The remaining notes are on the crystal's structure and ground state.", "An estimate puts this formula's other structure higher. It rests on a stored DFT result in VASP's r²SCAN, shifted by a fit to the scale of our DFT code's r²SCAN. Only the shift depends on a structure that a learned potential relaxed."]}, "run_times": {"this_property": ["Our DFT code, HSE06 single point with band energies (14 atoms, 32 k-points, bands at 1 k-point): 15 s on 16 vCPUs (AMD EPYC).", "Our DFT code, r²SCAN single point with independent-particle optics, 2 runs (14 atoms, 100 k-points): 24 s (1 k-point for the optics, 47 empty bands) and 6.4 min (64 empty bands) on 4 vCPUs (AMD EPYC).", "Together these used 31 vCPU-minutes."]}}